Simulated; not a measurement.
{"step": "CH2C(O)CHCHCH* + O* → CH2C(O)CHCCH* + OH*", "face": "Mo(110)", "about": "Part of a network of reactions for the thermal atomic layer deposition of Mo on itself. The slab was cut from the crystal at rev-vdW-DF2's lattice (a = 3.149 Å), and is 6.7 Å thick, with its lowest 50% of atoms held. In rev-vdW-DF2's tests of this slab with Cl, CO and an adatom, a finer k-mesh than the energies' moved an energy of adsorption by up to 0.03 eV (1.5%), a wider cell (where the site was the same) by 0.02 eV (0.8%), and more held layers by 0.02 eV (0.9%), where the percentages are of those energies' mean size. ", "method": "Plane-wave PAW DFT in our DFT code. rev-vdW-DF2 made the structures and vibrations, from starts that learned potentials proposed, and r²SCAN+rVV10, optB88-vdW and RPBE are single points on those structures. optB88-vdW is close kin to rev-vdW-DF2, so their agreement shows little, and RPBE has no dispersion, so it binds large fragments too weakly. A star marks what is adsorbed. Each fragment is alone in its cell on a clean face, where a film that grows is crowded and rough. Energies are electronic, with no zero-point energy unless they say so. The slab is Mo64, with its lowest 32 atoms held, in a cell of 1.12 nm² by 22.5 Å, with a dipole correction. Its k-mesh is 2×2 shifted for structures and 3×3 for energies, which are extrapolated from a Gaussian smearing of 0.2 eV. Each energy had a search for lower electronic states. rev-vdW-DF2's also tested for a magnet, and the other methods have spin only where it found one. Wavenumbers are with the slab held still, so by the reduced mass the stretch of a bond to one of its atoms is too low, by up to about half where that atom is much the lighter. Reactants and products are each at their lowest found, and apart, from runs that aren't among those timed here. Atoms count as bonded within 1.22 times the sum of their covalent radii plus 0.1 Å, and hollows of different stacking aren't told apart.", "search": "The learned potential PET-MAD began 18 scans and 40 guesses with the bonds half made, and refined the lowest, which it also tried at 24 other places. Another learned potential climbed from 32 copies of the lowest tops. DFT tried 2 of the lowest paths, and a lower one may exist. Moves between sites and conformers are taken to be faster than the step. One calculator jumped between all these structures, which is the likely cause of any warning on its trajectory's energy.", "known_errors": ["Against 15 barriers of small molecules on Ru, Rh, Ir and NiAl, derived from measurements (three are those of functionals that match molecular beams, one of them RPBE), the mean absolute error was 0.41 eV (46% of the mean size) in rev-vdW-DF2, 0.50 (55%) in r²SCAN+rVV10, 0.35 (39%) in optB88-vdW and 0.16 (18%) in RPBE. On average rev-vdW-DF2 put the 7 from the gas 0.56 eV (77%) too low, the 5 splittings on the surface 0.29 eV (31%) too low and the 3 recombinations 0.28 eV (22%) too high. In rev-vdW-DF2, 29 differences between them of over 0.2 eV (0.87 on average) were 58% off, and 86% had the right sign. So rev-vdW-DF2 missed our pass mark (0.2 eV and 25%, with differences under 50% off and 85% right in sign). RPBE met it. Trends between faces are barely tested. No measured case had a halogen, a precursor or a large ligand, or was on Mo or a silicide.", "A random 162 steps were searched again on PET-MAD alone, about three times as hard and from another seed. In rev-vdW-DF2 its top was over 0.1 eV lower (about 14% of a typical barrier) in 24, and that much higher in 11. Only 10 of the lower ones were converged saddles that lead to the products, and those were at most 0.5 eV lower.", "As a test of the program alone, VASP made r²SCAN+rVV10 single points on the same structures for 1099 steps of smaller fragments without spin. Its barriers differed from our DFT code's by a mean 0.004 eV (0.6% of their mean size), and by at most 0.03."], "outcome": "The top is a saddle that was converged on DFT's forces, with a negative curvature along its mode. DFT relaxations from its two sides gave the structures before and after it. Those could stop at 0.05 eV/Å, so either may be a shelf and no true minimum.", "top_above_the_reactants_eV": {"rev-vdW-DF2": 1.61, "r²SCAN+rVV10": 1.68, "optB88-vdW": 1.72, "RPBE": 1.7, "range": "0.11 eV, 7% of their mean size (0.11 eV without RPBE)"}, "reaction_energy_eV": {"rev-vdW-DF2": 0.67, "r²SCAN+rVV10": 0.68, "optB88-vdW": 0.7, "RPBE": 0.64, "range": "0.06 eV, 9% of their mean size (0.03 eV without RPBE)", "signs": "agree"}, "rates": {"about": "By transition-state theory, at kT/h over the highest in free energy of the top and the two sides, with no tunnelling, diffusion or count of equivalent paths. Where two fragments meet, a constant is per site, and is to be multiplied by both coverages. The adsorbate's atoms vibrate harmonically on a rigid slab, with imaginary modes and those under 50 cm⁻¹ raised to that, which understates the entropy of what is loosely bound.", "°C": [200, 300, 400], "forward": {"rev-vdW-DF2_zero_point_change_to_the_top_eV": -0.16, "rev-vdW-DF2_prefactor_over_the_top_at_300_°C_per_s": "1.1e+13", "log10_rate_constant_per_s": {"rev-vdW-DF2": [-2.4, 0.3, 2.3], "r²SCAN+rVV10": [-3.2, -0.3, 1.8], "optB88-vdW": [-3.6, -0.6, 1.5], "RPBE": [-3.4, -0.4, 1.6], "range": [1.2, 0.9, 0.8], "range_without_RPBE": [1.2, 0.9, 0.8]}}, "backward": {"rev-vdW-DF2_zero_point_change_to_the_top_eV": -0.16, "rev-vdW-DF2_prefactor_over_the_top_at_300_°C_per_s": "6.1e+12", "log10_rate_constant_per_s": {"rev-vdW-DF2": [4.4, 5.9, 6.9], "r²SCAN+rVV10": [3.7, 5.3, 6.5], "optB88-vdW": [3.5, 5.2, 6.3], "RPBE": [3.1, 4.8, 6.1], "range": [1.3, 1.1, 0.8], "range_without_RPBE": [0.9, 0.7, 0.6]}}}, "in_rev-vdW-DF2": {"apart": {"CH2C(O)CHCHCH*": "C to 3 Mo; H to 1 Mo; C to 1 Mo (×2); C to 2 Mo (×2); O to 2 Mo", "O*": "O to 3 Mo", "CH2C(O)CHCCH*": "C to 3 Mo (×2); C to 1 Mo (×3); O to 2 Mo", "OH*": "O to 3 Mo"}, "along_the_path": {"before": {"eV_against_the_top_on_the_structures_mesh": -1.18, "parting_C3–H4_Å": 1.11, "forming_H4–O12_Å": 2.33, "bonded": "C to 3 Mo; C to 2 Mo (×2); C to 1 Mo (×2); O to 2 Mo; O to 3 Mo"}, "top": {"eV_against_the_top_on_the_structures_mesh": 0.0, "parting_C3–H4_Å": 1.61, "forming_H4–O12_Å": 1.3, "bonded": "C to 3 Mo; C to 2 Mo; H to 1 Mo; C to 1 Mo (×3); O to 2 Mo; O to 3 Mo"}, "after": {"eV_against_the_top_on_the_structures_mesh": -0.86, "parting_C3–H4_Å": 3.27, "forming_H4–O12_Å": 0.97, "bonded": "C to 3 Mo (×2); C to 1 Mo (×3); O to 2 Mo; O to 3 Mo"}}, "at_the_top": {"bonds_to_the_slab_Å": {"C1–Mo(s)": [2.19, 2.29, 2.3], "C3–Mo(s)": [2.17, 2.21], "H4–Mo(s)": [1.93], "C5–Mo(s)": [2.39], "C7–Mo(s)": [2.31], "C8–Mo(s)": [2.35], "O11–Mo(s)": [2.08, 2.25], "O12–Mo(s)": [2.11, 2.14, 2.2]}, "own_bonds_Å": {"C1–C3": 1.47, "C3–C5": 1.47, "C5–C7": 1.45, "C7–C8": 1.43, "C7–O11": 1.37}, "bader_charge_e": -2.79, "bader_charges_e": {"C1": -0.66, "C3": -0.48, "C5": -0.16, "C7": 0.39, "C8": -0.25, "O11": -1.1, "O12": -1.08}, "work_function_eV": {"clean": 4.84, "with_it": 4.42}, "d_band_centre_of_the_bonded_atoms_when_clean_eV": -0.21, "largest_move_of_a_slab_atom_Å": 0.14, "wavenumbers_cm-1": "1603i 146 174 263 279 298 314 332 350 392 437 445 454 500 505 551 608 651 664 759 851 865 925 963 1004 1037 1117 1215 1226 1338 1409 1461 2906 2948 3038 3084", "structure_Å": "C1 0.00 0.00 1.59; H2 0.59 -0.31 2.47; C3 -0.86 1.18 1.71; H4 -2.45 0.91 1.81; C5 -0.35 2.46 2.21; H6 0.52 2.52 2.88; C7 -1.21 3.62 2.08; C8 -0.86 5.00 2.25; H9 0.06 5.21 2.80; H10 -1.70 5.68 2.47; O11 -2.48 3.31 1.65; O12 -3.68 0.75 1.42; Mo(s) -1.23 -0.94 0.04; Mo(s) 0.54 1.69 0.13; Mo(s) 1.46 -0.89 0.05; Mo(s) -2.24 1.73 0.07; Mo(s) -0.28 4.31 0.08; Mo(s) -3.26 4.31 0.01; Mo(s) -5.02 1.71 0.05; Mo(s) -3.93 -0.86 0.08"}}, "run_times": ["a search for a fragment's poses with the learned potential PET-MAD (75 atoms): 421 s on 16 vCPUs (AMD EPYC).", "a search for a step's saddles with the learned potential PET-MAD (76 atoms): 2,252 s on 16 vCPUs (Intel Xeon).", "rev-vdW-DF2 search for a saddle and its ends in our DFT code, with the learned potential PET-MAD choosing the steps (76 atoms): 518 s on 16 vCPUs (AMD EPYC).", "rev-vdW-DF2 relaxation of a slab in our DFT code (64 atoms): 29 s on 16 vCPUs (AMD EPYC).", "rev-vdW-DF2 single point on a slab in our DFT code, with a search for lower electronic states, 3 runs (64 to 76 atoms): 19 to 1,143 s each on 16 vCPUs (AMD EPYC, Intel Xeon).", "r²SCAN+rVV10 single point on a slab in our DFT code, with a search for lower electronic states, 2 runs (64 to 76 atoms): 123 to 128 s each on 16 vCPUs (AMD EPYC).", "optB88-vdW single point on a slab in our DFT code, with a search for lower electronic states, 2 runs (64 to 76 atoms): 37 to 66 s each on 16 vCPUs (AMD EPYC).", "RPBE single point on a slab in our DFT code, with a search for lower electronic states, 2 runs (64 to 76 atoms): 32 to 49 s each on 16 vCPUs (AMD EPYC).", "searches for saddles and their ends with a learned potential, and not DFT (76 atoms): 16 s on one shared H100.", "rev-vdW-DF2 force constants of an adsorbate by finite differences in our DFT code, 2 runs (76 atoms): 600 to 609 s each on 16 vCPUs (AMD EPYC)."]}